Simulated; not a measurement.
{"material": "amorphous Mg₀.₆La₀.₄O₁.₂ on monolayer MoS₂", "family": "amorphous insulators on monolayer channels", "design": {"channel": "MoS2", "host": "Mg", "guest": "La", "share": 0.4, "nitrogen": 0}, "what": "one periodic stack of amorphous Mg₀.₆La₀.₄O₁.₂ and monolayer MoS₂, with two interfaces", "formula": "La22Mg33Mo12H8O70S24", "method": "A stack is periodic, with one perfect trigonal prismatic sheet of 12 formula units between the two faces of a film of the insulator. The film was melted and quenched alone by the learned potential PET-MAD, with every mass set to 25 u, and four hydrogens on each face, which extra anions balance (two H₂O in an oxide). Restraints kept it within 21 Å, the anions apart, and each hydrogen on an anion near its face. That potential, with D3's dispersion, laid the sheet on the film and set the stack's height. Then r²SCAN+rVV10 relaxed its atoms for up to about eight steps at Γ, and r²SCAN at one other k-point lined up the sheet and the film's middle by the potentials at their atoms. The insulator's edges are medians over 6 cells of the glass alone, which PET-MAD quenched and r²SCAN relaxed. They are from PBE0 with 1/ε∞ of exact exchange, in one snapshot of PET-MAD's zero-point and 300 K vibrations. The sheet is cut from the 2H crystal, as r²SCAN+rVV10 relaxes that. Its edges are the free sheet's in HSE06, each moved as spin–orbit coupling moves r²SCAN's. The code is our DFT code, but for the crystal, the spin–orbit shifts and the glass's ε∞, which are VASP's.", "check_against_measurements": {"summary": "This method failed its check, against 20 barriers for holes by photoemission on MoS₂ and WS₂ of one or more layers. A change of insulator was 1.31 eV off (root mean square), where 0.5 was allowed and predicting no change gives 1.28. The values were 1.0 eV off, and the worst, one each of TiO₂ and ZnO, 2.5 eV. Three changes of channel on silica were 0.95 eV off, against 0.57. Six conduction edges by internal photoemission were from 0.4 eV too low to 1.4 eV too high. These figures are from before hydrogen was tethered to the anions in the melt. The channel's gap, which the barrier for electrons subtracts, is unchecked, as are the density, the permittivity and the bonds.", "properties": {}}, "caveats": ["The barriers rest on the dipoles of the film's faces, which the potential and the assumed amount of hydrogen set, and the standard errors leave that out. The potential feels no long-range field, and nothing keeps a film unpolarised. So a stack's barriers are for the film's middle, between faces whose own can differ by 2 eV. An insulator that is grown on a sheet may meet it quite differently, and its screening of the sheet's gap isn't included.", "A stack has a gap if r²SCAN gives it over 0.3 eV at its one k-point. The others are averaged in, and the mean is unsound if they are the majority.", "By our own rule, a cell is partly crystallised if its cations' strongest Bragg peak is over half a perfect crystal's. Glassy ones have 0.15 to 0.4 of it, and some lie between.", "The hybrid's gaps of these glasses can miss those of real films by about 2 eV either way. Silica's is 9.9 eV against a measured 8.9 (Afanas'ev and Stesmans, 2000).", "The quick quench leaves defects in some films, such as molecules of water, or silicon with under four anions."], "this_stack": {"electron_barrier_ev": 3.284, "hole_barrier_ev": 0.02, "r2scan_gap_at_one_k_point_ev": 0.876}, "mean_of_all_stacks": {"electron_barrier_ev": 3.399, "hole_barrier_ev": -0.094, "percent_with_a_gap": 87.5}, "partly_crystallised": false, "strongest_bragg_peak_of_the_cations": 0.219, "closest_pair_across_without_hydrogen": {"atoms": "S–O", "angstrom": 2.7}, "hydrogens_on_no_anion": 0, "oxygens_with_two_or_more_hydrogens": 0, "quench_ps": 14.7, "structure_from_learned_potential": {"lattice_angstrom": [[11.0, 0.0, 0.0], [-5.5, 9.526, 0.0], [0.0, 0.0, 25.036]], "sites_fractional": [["Mo", 0.1826, 0.6653, 0.0559], ["S", 0.8495, 0.3324, 0.9912], ["S", 0.8497, 0.3283, 0.1145], ["Mo", 0.349, 0.9968, 0.0554], ["S", 0.0166, 0.6657, 0.994], ["S", 0.015, 0.6624, 0.1185], ["Mo", 0.1815, 0.1646, 0.0548], ["S", 0.8511, 0.8315, 0.9954], ["S", 0.8485, 0.8326, 0.1184], ["Mo", 0.3495, 0.4982, 0.0556], ["S", 0.0151, 0.1621, 0.9919], ["S", 0.0153, 0.1652, 0.1168], ["Mo", 0.5154, 0.8307, 0.0559], ["S", 0.1847, 0.5004, 0.9932], ["S", 0.1801, 0.4957, 0.1162], ["Mo", 0.5153, 0.3304, 0.0548], ["S", 0.181, 0.9961, 0.9942], ["S", 0.1819, 0.9989, 0.1174], ["Mo", 0.6812, 0.6644, 0.0566], ["S", 0.3498, 0.3324, 0.9929], ["S", 0.3491, 0.3307, 0.1172], ["Mo", 0.849, 0.9984, 0.0553], ["S", 0.5149, 0.6647, 0.9945], ["S", 0.5143, 0.6647, 0.1189], ["Mo", 0.684, 0.1629, 0.0528], ["S", 0.3488, 0.83, 0.9935], ["S", 0.35, 0.8324, 0.1184], ["Mo", 0.8505, 0.4972, 0.0551], ["S", 0.5143, 0.1634, 0.9922], ["S", 0.5219, 0.1662, 0.1148], ["Mo", 0.0157, 0.8301, 0.0568], ["S", 0.6831, 0.4972, 0.994], ["S", 0.6826, 0.4959, 0.1178], ["Mo", 0.0158, 0.3294, 0.0533], ["S", 0.6814, 0.9938, 0.9923], ["S", 0.6831, 0.9995, 0.1168], ["O", 0.9896, 0.9434, 0.2887], ["O", 0.179, 0.4339, 0.4411], ["O", 0.9179, 0.0661, 0.6777], ["O", 0.8113, 0.5105, 0.5546], ["Mg", 0.4327, 0.8696, 0.441], ["La", 0.6123, 0.344, 0.2561], ["O", 0.4661, 0.2092, 0.6248], ["O", 0.3891, 0.4377, 0.3752], ["La", 0.3778, 0.9917, 0.6698], ["O", 0.7283, 0.0146, 0.3468], ["La", 0.9821, 0.0379, 0.5085], ["Mg", 0.7195, 0.9086, 0.2774], ["La", 0.6487, 0.1361, 0.7768], ["Mg", 0.9454, 0.1397, 0.8484], ["Mg", 0.6659, 0.1262, 0.4912], ["O", 0.8294, 0.5639, 0.2824], ["Mg", 0.314, 0.7864, 0.557], ["O", 0.6212, 0.8996, 0.7914], ["La", 0.8172, 0.9017, 0.7493], ["O", 0.2078, 0.1182, 0.4567], ["O", 0.8171, 0.327, 0.232], ["O", 0.3916, 0.5807, 0.7225], ["Mg", 0.5287, 0.9408, 0.3384], ["O", 0.9051, 0.5503, 0.8633], ["Mg", 0.1951, 0.0114, 0.2633], ["Mg", 0.2947, 0.2946, 0.3084], ["O", 0.323, 0.7591, 0.6849], ["O", 0.9208, 0.407, 0.6771], ["Mg", 0.735, 0.7067, 0.6342], ["O", 0.0944, 0.2142, 0.3463], ["La", 0.161, 0.5324, 0.6622], ["O", 0.1679, 0.891, 0.8714], ["O", 0.7595, 0.3878, 0.7806], ["La", 0.9457, 0.3974, 0.5128], ["O", 0.4195, 0.3543, 0.5416], ["O", 0.7615, 0.8154, 0.5648], ["Mg", 0.0644, 0.4713, 0.3885], ["Mg", 0.1846, 0.9216, 0.4444], ["O", 0.2487, 0.8928, 0.5959], ["O", 0.4935, 0.8212, 0.5882], ["O", 0.234, 0.0933, 0.6994], ["La", 0.2751, 0.4452, 0.535], ["O", 0.6126, 0.3386, 0.3581], ["O", 0.0649, 0.8275, 0.3791], ["Mg", 0.5864, 0.7808, 0.5298], ["O", 0.1511, 0.3421, 0.7091], ["O", 0.1801, 0.6146, 0.337], ["O", 0.7144, 0.6533, 0.7847], ["O", 0.48, 0.4426, 0.2782], ["O", 0.6476, 0.1131, 0.6821], ["O", 0.6727, 0.6549, 0.8989], ["O", 0.0479, 0.2621, 0.5397], ["O", 0.3846, 0.9529, 0.3824], ["O", 0.0034, 0.8188, 0.4874], ["La", 0.6801, 0.4695, 0.8561], ["La", 0.3776, 0.7538, 0.7765], ["Mg", 0.4636, 0.705, 0.6561], ["O", 0.8418, 0.9351, 0.8489], ["Mg", 0.2184, 0.2796, 0.4116], ["O", 0.5662, 0.2351, 0.4853], ["Mg", 0.0111, 0.9259, 0.8491], ["Mg", 0.8684, 0.7476, 0.3031], ["La", 0.6226, 0.4677, 0.4937], ["Mg", 0.4526, 0.1447, 0.357], ["La", 0.3502, 0.1185, 0.5381], ["O", 0.5589, 0.1123, 0.2951], ["Mg", 0.6421, 0.7671, 0.847], ["O", 0.1926, 0.1944, 0.2399], ["La", 0.0234, 0.5443, 0.2658], ["La", 0.7015, 0.824, 0.408], ["O", 0.3485, 0.5155, 0.6204], ["O", 0.8959, 0.2149, 0.7844], ["O", 0.4622, 0.7532, 0.3839], ["O", 0.1229, 0.5821, 0.7912], ["O", 0.5108, 0.8461, 0.2673], ["O", 0.6584, 0.5156, 0.6699], ["O", 0.9067, 0.3353, 0.3403], ["O", 0.4884, 0.6163, 0.4846], ["O", 0.0262, 0.3381, 0.8715], ["Mg", 0.0723, 0.0152, 0.3627], ["O", 0.66, 0.8034, 0.6773], ["O", 0.8249, 0.2291, 0.443], ["Mg", 0.779, 0.3502, 0.3939], ["Mg", 0.0693, 0.7081, 0.833], ["La", 0.2908, 0.1058, 0.7919], ["O", 0.1049, 0.0258, 0.5788], ["O", 0.9358, 0.5145, 0.4318], ["Mg", 0.926, 0.6845, 0.4272], ["O", 0.4044, 0.9851, 0.7647], ["La", 0.2239, 0.3986, 0.7975], ["Mg", 0.2142, 0.8107, 0.3424], ["O", 0.1488, 0.5908, 0.5634], ["Mg", 0.4181, 0.9546, 0.2432], ["La", 0.4086, 0.6197, 0.2943], ["O", 0.523, 0.204, 0.8513], ["O", 0.2001, 0.4747, 0.2443], ["Mg", 0.5942, 0.5081, 0.353], ["La", 0.727, 0.0064, 0.6184], ["Mg", 0.3731, 0.5721, 0.4202], ["Mg", 0.7682, 0.18, 0.2923], ["O", 0.6124, 0.9285, 0.4782], ["Mg", 0.9013, 0.162, 0.3836], ["O", 0.4089, 0.3489, 0.7674], ["O", 0.1194, 0.1384, 0.8294], ["La", 0.7093, 0.3371, 0.6272], ["Mg", 0.0103, 0.1295, 0.2715], ["La", 0.8665, 0.6064, 0.7316], ["O", 0.4403, 0.6053, 0.827], ["O", 0.7249, 0.6176, 0.4149], ["O", 0.9321, 0.7897, 0.6613], ["Mg", 0.0588, 0.0074, 0.6552], ["O", 0.0108, 0.8174, 0.7847], ["O", 0.6804, 0.7297, 0.3164], ["Mg", 0.5244, 0.5581, 0.7632], ["O", 0.9258, 0.0071, 0.4164], ["O", 0.2172, 0.8402, 0.2658], ["O", 0.2749, 0.1163, 0.3329], ["O", 0.3885, 0.1118, 0.2204], ["O", 0.7492, 0.1949, 0.5635], ["La", 0.0146, 0.7578, 0.5716], ["Mg", 0.9473, 0.2451, 0.7082], ["La", 0.3756, 0.3467, 0.6704], ["Mg", 0.9396, 0.417, 0.8192], ["O", 0.835, 0.0882, 0.2444], ["O", 0.3078, 0.8821, 0.4908], ["H", 0.8302, 0.2606, 0.2106], ["H", 0.2291, 0.2374, 0.206], ["H", 0.3584, 0.1182, 0.1851], ["H", 0.2064, 0.4406, 0.2096], ["H", 0.2034, 0.9048, 0.9073], ["H", 0.0567, 0.3797, 0.9062], ["H", 0.7312, 0.7058, 0.9287], ["H", 0.4968, 0.1515, 0.8842]]}, "structure_after_r2scan": {"lattice_angstrom": [[11.0, 0.0, 0.0], [-5.5, 9.526, 0.0], [0.0, 0.0, 25.036]], "sites_fractional": [["Mo", 0.2206, 0.6872, 0.0542], ["S", 0.8867, 0.3541, 0.9907], ["S", 0.891, 0.3535, 0.1152], ["Mo", 0.3879, 0.0205, 0.0543], ["S", 0.0535, 0.6856, 0.9915], ["S", 0.0535, 0.6855, 0.1171], ["Mo", 0.22, 0.187, 0.0533], ["S", 0.8866, 0.852, 0.9921], ["S", 0.8868, 0.8534, 0.1169], ["Mo", 0.3878, 0.5208, 0.0542], ["S", 0.0531, 0.1848, 0.9906], ["S", 0.0536, 0.1876, 0.1156], ["Mo", 0.5541, 0.8541, 0.0553], ["S", 0.223, 0.5226, 0.9909], ["S", 0.2199, 0.5194, 0.1154], ["Mo", 0.5543, 0.3529, 0.0542], ["S", 0.2207, 0.0194, 0.992], ["S", 0.2175, 0.019, 0.1151], ["Mo", 0.7195, 0.686, 0.0548], ["S", 0.3885, 0.3545, 0.9913], ["S", 0.3864, 0.3526, 0.1164], ["Mo", 0.8869, 0.0196, 0.0539], ["S", 0.5534, 0.6884, 0.993], ["S", 0.5532, 0.6864, 0.1177], ["Mo", 0.7225, 0.1867, 0.0536], ["S", 0.3881, 0.854, 0.9921], ["S", 0.3867, 0.8544, 0.1175], ["Mo", 0.8878, 0.5194, 0.0542], ["S", 0.5545, 0.1865, 0.9917], ["S", 0.5578, 0.1875, 0.1159], ["Mo", 0.0524, 0.8513, 0.0541], ["S", 0.7209, 0.5192, 0.9926], ["S", 0.7206, 0.5188, 0.1171], ["Mo", 0.0548, 0.3535, 0.0523], ["S", 0.72, 0.0185, 0.9914], ["S", 0.7225, 0.0213, 0.117], ["O", 0.9797, 0.9394, 0.2875], ["O", 0.1663, 0.4299, 0.4415], ["O", 0.9102, 0.0593, 0.6795], ["O", 0.8037, 0.5044, 0.5526], ["Mg", 0.4191, 0.8622, 0.4417], ["La", 0.6013, 0.3386, 0.2594], ["O", 0.4623, 0.2016, 0.6238], ["O", 0.3756, 0.4324, 0.3753], ["La", 0.3753, 0.9867, 0.6697], ["O", 0.718, 0.0079, 0.3451], ["La", 0.9691, 0.0285, 0.5082], ["Mg", 0.7112, 0.899, 0.2779], ["La", 0.6389, 0.1294, 0.7798], ["Mg", 0.9332, 0.1335, 0.8496], ["Mg", 0.6565, 0.121, 0.491], ["O", 0.8214, 0.5592, 0.28], ["Mg", 0.3038, 0.7793, 0.5578], ["O", 0.6117, 0.8939, 0.7937], ["La", 0.8071, 0.8943, 0.7496], ["O", 0.1953, 0.1102, 0.4546], ["O", 0.7954, 0.3081, 0.2274], ["O", 0.3748, 0.5746, 0.7254], ["Mg", 0.5162, 0.9319, 0.3393], ["O", 0.893, 0.5445, 0.87], ["Mg", 0.187, 0.0076, 0.2633], ["Mg", 0.2825, 0.2887, 0.3098], ["O", 0.3165, 0.7566, 0.6878], ["O", 0.9106, 0.4187, 0.6797], ["Mg", 0.7248, 0.7001, 0.6337], ["O", 0.0821, 0.2097, 0.3457], ["La", 0.1525, 0.5291, 0.6638], ["O", 0.1559, 0.8868, 0.872], ["O", 0.7517, 0.3856, 0.7845], ["La", 0.9399, 0.3918, 0.5112], ["O", 0.408, 0.3465, 0.5442], ["O", 0.7525, 0.8137, 0.5648], ["Mg", 0.0538, 0.4648, 0.3879], ["Mg", 0.1739, 0.9138, 0.4425], ["O", 0.2403, 0.8861, 0.5975], ["O", 0.4848, 0.8186, 0.59], ["O", 0.2297, 0.0894, 0.6984], ["La", 0.2683, 0.4433, 0.5369], ["O", 0.6004, 0.3341, 0.3573], ["O", 0.0463, 0.8162, 0.3758], ["Mg", 0.5753, 0.7771, 0.5305], ["O", 0.1295, 0.3362, 0.7104], ["O", 0.1689, 0.6063, 0.3356], ["O", 0.7001, 0.6455, 0.7864], ["O", 0.4636, 0.4358, 0.277], ["O", 0.6616, 0.1192, 0.6857], ["O", 0.6693, 0.6554, 0.903], ["O", 0.0421, 0.2563, 0.5371], ["O", 0.3671, 0.9431, 0.383], ["O", 0.9933, 0.8129, 0.4863], ["La", 0.6672, 0.4647, 0.8546], ["La", 0.3631, 0.7482, 0.7795], ["Mg", 0.4548, 0.7004, 0.6584], ["O", 0.8308, 0.9289, 0.8561], ["Mg", 0.2036, 0.2746, 0.4129], ["O", 0.5523, 0.2253, 0.4848], ["Mg", 0.0025, 0.9253, 0.8493], ["Mg", 0.866, 0.7428, 0.3062], ["La", 0.6102, 0.4578, 0.4945], ["Mg", 0.4394, 0.1377, 0.3592], ["La", 0.3347, 0.1077, 0.5381], ["O", 0.5459, 0.1043, 0.2971], ["Mg", 0.6307, 0.7605, 0.8482], ["O", 0.183, 0.1887, 0.2379], ["La", 0.0039, 0.5213, 0.2669], ["La", 0.6896, 0.8153, 0.4087], ["O", 0.3439, 0.5116, 0.6224], ["O", 0.8852, 0.2114, 0.7869], ["O", 0.4497, 0.7468, 0.3836], ["O", 0.1084, 0.5791, 0.7942], ["O", 0.502, 0.8397, 0.2663], ["O", 0.6475, 0.5075, 0.6684], ["O", 0.8931, 0.3296, 0.3373], ["O", 0.4779, 0.6118, 0.4851], ["O", 0.0131, 0.3304, 0.8745], ["Mg", 0.0618, 0.0108, 0.3626], ["O", 0.6512, 0.7947, 0.6786], ["O", 0.8125, 0.223, 0.4412], ["Mg", 0.7673, 0.3444, 0.3929], ["Mg", 0.0512, 0.702, 0.8348], ["La", 0.2803, 0.1016, 0.7902], ["O", 0.0932, 0.0166, 0.5784], ["O", 0.9258, 0.5082, 0.4299], ["Mg", 0.9133, 0.6764, 0.4274], ["O", 0.3972, 0.9818, 0.7657], ["La", 0.2076, 0.3896, 0.796], ["Mg", 0.1998, 0.8013, 0.3405], ["O", 0.1404, 0.5828, 0.565], ["Mg", 0.4126, 0.9531, 0.2446], ["La", 0.394, 0.6127, 0.295], ["O", 0.5091, 0.2004, 0.853], ["O", 0.1858, 0.4633, 0.2415], ["Mg", 0.5816, 0.5047, 0.3539], ["La", 0.7239, 0.0008, 0.6187], ["Mg", 0.361, 0.5665, 0.4212], ["Mg", 0.7521, 0.1673, 0.2916], ["O", 0.6006, 0.9225, 0.4776], ["Mg", 0.8879, 0.153, 0.3835], ["O", 0.398, 0.344, 0.7676], ["O", 0.1071, 0.1332, 0.8298], ["La", 0.7043, 0.3317, 0.6248], ["Mg", 0.0003, 0.1241, 0.2706], ["La", 0.8549, 0.597, 0.7295], ["O", 0.4297, 0.6, 0.8307], ["O", 0.7121, 0.6088, 0.4159], ["O", 0.9213, 0.7819, 0.6607], ["Mg", 0.0517, 0.0008, 0.6555], ["O", 0.9945, 0.8119, 0.7861], ["O", 0.6721, 0.7208, 0.3178], ["Mg", 0.5092, 0.5532, 0.7654], ["O", 0.9136, 0.9995, 0.4155], ["O", 0.2124, 0.8407, 0.2644], ["O", 0.2649, 0.111, 0.332], ["O", 0.3885, 0.112, 0.2183], ["O", 0.7447, 0.1876, 0.5628], ["La", 0.0057, 0.7509, 0.5708], ["Mg", 0.9242, 0.238, 0.7089], ["La", 0.3765, 0.3432, 0.6682], ["Mg", 0.9288, 0.4132, 0.8229], ["O", 0.8238, 0.0802, 0.2418], ["O", 0.2909, 0.8698, 0.4913], ["H", 0.8127, 0.2367, 0.2116], ["H", 0.2421, 0.2431, 0.2089], ["H", 0.3542, 0.1174, 0.1837], ["H", 0.1863, 0.403, 0.2138], ["H", 0.1978, 0.9063, 0.9069], ["H", 0.0485, 0.3768, 0.9081], ["H", 0.7616, 0.7249, 0.9149], ["H", 0.4788, 0.1436, 0.8849]]}, "definitions": "The barrier for holes is the channel's valence edge less the insulator's, and that for electrons is the insulator's conduction edge less the channel's. By our own rule, the glass's valence edge passes over one filled level for every 20 anions, which in oxides usually puts it 0.2 to 0.7 eV under the highest, and with nitrogen can put it further. Its conduction edge passes over up to as many empty levels that are spread over fewer than ten atoms.", "run_times": ["r²SCAN and HSE06 on the channel in our DFT code, 2 runs (3 to 12 atoms): 8 to 30 s each on 16 vCPUs (AMD EPYC, Intel Xeon).", "melt, quench and vibrations of the glass with PET-MAD, 6 runs (110 atoms): 2,169 to 2,348 s each on 4 vCPUs (AMD EPYC).", "r²SCAN relaxation of the glass in our DFT code, 6 runs (110 atoms): 108 to 551 s each on 16 vCPUs (AMD EPYC).", "levels of the glass in our DFT code, once with HSE06 and twice with dielectric-dependent PBE0, 6 runs (110 atoms): 311 to 497 s each on 16 vCPUs (AMD EPYC).", "melt and quench of the film with PET-MAD, 16 runs (133 atoms): 768 to 2,721 s each on 4 vCPUs (AMD EPYC, Intel Xeon).", "relaxation of the sheet on the film with PET-MAD and D3, 16 runs (169 atoms): 259 to 857 s each on 4 vCPUs (AMD EPYC, Intel Xeon).", "r²SCAN+rVV10 relaxation of the stack in our DFT code, 16 runs (169 atoms): 80 to 221 s each on 16 vCPUs (AMD EPYC, Intel Xeon)."]}